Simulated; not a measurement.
{"formula": "Sc6Zn5In", "space_group": "Immm", "property": "relaxed structure and formation energy", "method": {"name": "r²SCAN", "program": "dft", "known_error": "On alloys and other crystals with few anions or none in our tests, it missed measured formation enthalpies by 0.05 eV per atom and volumes by 1.5% on average."}, "notes": ["A learned potential took the relaxation's first steps, and DFT finished it. No distortion of lower symmetry was looked for, except any that an order of spins or orbitals brings, so the crystal may be unstable against one.", "The hull is built from a list of measured and predicted phases of these elements, in the same method. Most of those were relaxed by a learned potential and then loosely by DFT, which in a few left the potential's cell as it was.", "In our tests the cohesive energies of 22 transition metals missed by 0.4 eV per atom on average, and a compound carries its elements' errors in proportion.", "The states at the Fermi level are averaged over about 0.1 eV.", "A label such as Sc1 counts that element's sites, in the structure's order.", "Our list of phases has no other structure of this formula, so none was compared."], "values": {"formation_energy_eV_per_atom": -0.426, "energy_above_hull_meV_per_atom": 6, "cohesive_energy_eV_per_atom": 3.25, "band_gap_eV": 0.0, "states_at_fermi_level_per_eV_per_atom": 0.74, "unenhanced_sommerfeld_coefficient_mJ_per_K2_per_mol_of_atoms": 1.74, "density_g_per_cm3": 5.14, "volume_Å3_per_atom": 19.14, "magnetic_order": "none", "dimensions_of_bonding": 3, "is_polar": false, "nearest_neighbours_Å": {"Sc–Zn": 2.86, "Sc–In": 2.98}, "neighbours": {"Sc1": "6 Zn (2 at 2.86, 2 at 2.87 and 2 at 2.95 Å), 2 In at 2.98 Å and 6 Sc (1 at 3.18, 4 at 3.41 and 1 at 3.57 Å)", "Sc2": "7 Zn at 2.86 to 2.95 Å, 1 In at 3.00 Å and 6 Sc at 3.27 to 3.48 Å", "Zn1": "8 Sc (4 at 2.86 and 4 at 2.95 Å), 4 Zn at 3.37 Å and 2 In at 3.38 Å", "Zn2": "8 Sc (2 at 2.87, 2 at 2.88 and 4 at 2.89 Å) [cube]", "Zn3": "8 Sc (2 at 2.86 and 6 at 2.95 Å) and 2 In at 3.34 Å", "In": "8 Sc (4 at 2.98 and 4 at 3.00 Å) and 6 Zn (4 at 3.34 and 2 at 3.38 Å)"}, "lowest_mixture_of_other_formulas": [{"formula": "ScZn", "space_group": "Pm-3m", "share_of_atoms": 0.5, "formation_energy_eV_per_atom": -0.407, "structure_is_from": "the Materials Project"}, {"formula": "Sc3Zn2In", "space_group": "P4/mmm", "share_of_atoms": 0.5, "formation_energy_eV_per_atom": -0.457, "structure_is_from": "Alexandria"}], "energy_above_that_mixture_meV_per_atom": 6}, "structure": {"cell": {"a": 4.761, "b": 6.758, "c": 14.275}, "sites": [["Sc", "4g", 0, 0.2356, 0], ["Sc", "8l", 0, 0.2572, 0.3285], ["Zn", "2b", 0, 0.5, 0.5], ["Zn", "4i", 0, 0, 0.1676], ["Zn", "4j", 0.5, 0, 0.336], ["In", "2c", 0.5, 0.5, 0]], "relaxed_in": "r²SCAN", "before_relaxation": {"source": "a calculated one from the Alexandria database", "space_group": "Immm", "cell": {"a": 4.773, "b": 6.823, "c": 14.33}, "sites": [["Sc", "4g", 0, 0.2354, 0], ["Sc", "8l", 0, 0.2574, 0.3286], ["Zn", "2b", 0, 0.5, 0.5], ["Zn", "4i", 0, 0, 0.1679], ["Zn", "4j", 0.5, 0, 0.336], ["In", "2c", 0.5, 0.5, 0]]}}, "notes_on_the_results": {"notes": ["The formation energy is relative to hcp Sc (ferromagnetic in r²SCAN, unlike the real metal; the moments lower it by about 40 meV per atom), hcp Zn and tetragonal In.", "The relaxed crystal is itself among the listed phases, one from Alexandria.", "No lower state came from starting with parallel or opposed spins."]}, "run_times": {"relaxation_and_ground_state": ["The learned potential PET-MAD, first guess at the structure, which DFT may not use (12 atoms): 13 s on 4 vCPUs (AMD EPYC).", "r²SCAN single point, 2 runs (12 atoms): 24 s (192 k-points, light settings) and 30 s (48 k-points, spin-polarised) on 4 vCPUs.", "r²SCAN single point, 9 runs: from 18 s (12 atoms, 432 k-points) to 1.7 min (24 atoms, 96 k-points, spin-polarised, light settings) on 16 vCPUs, summing to 7.7 min.", "r²SCAN relaxation (12 atoms, 160 k-points, 6 steps): 33 s on 16 vCPUs (Intel Xeon).", "r²SCAN single point with band energies (12 atoms, 192 k-points, bands at 175 k-points): 27 s on 16 vCPUs (AMD EPYC).", "Together these used 2.4 vCPU-hours."]}}